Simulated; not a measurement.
{"formula": "YScO3", "space_group": "Ibca", "property": "point defect", "of": {"defect": "N on O's site", "site": ["O", "16f", 0.1163, 0.1082, 0.1616]}, "method": {"name": "r²SCAN supercell at one k-point, searched from several starting structures in PBEsol, relaxed in VASP, given its energies by single points in our DFT code, corrected for its size, and set against HSE06's band edges, with VASP's changes of energy in a larger supercell of 160 atoms", "program": "VASP 6.6.1 for the supercells' structures, with our DFT code for their energies, our DFT code for the band edges and the permittivity, and pydefect 0.10.1 for the correction", "known_error": "Twenty-four acceptors' levels were 0.26 eV from measured ones on average, and mostly too deep; formation energies were 0.5 eV off for Schottky and Frenkel pairs, nearly all in halides, and a like calculation of neutral oxygen vacancies was 0.8 eV off; those tests had no larger supercell, with which 21 acceptors' error fell from 0.22 to 0.16 eV. All those tests but the oxygen vacancies' had VASP's energies for the supercells, and not our DFT code's. The cells weren't relaxed again in our DFT code, which would usually change the energies only slightly. A capture's relaxation and emission peak are more sensitive to that."}, "notes": ["The remaining notes are on the crystal's structure and ground state.", "The gap in r²SCAN is typically 20 to 30% too narrow, by our tests."], "caution": "Some of these results are doubtful; see the notes after them.", "values": {"host_band_gap_eV": 5.62, "stable_charges": null, "transition_levels": [{"charges": "+3/+2", "above_valence_band_eV": 1.22, "below_conduction_band_eV": 4.39}, {"charges": "+2/+1", "above_valence_band_eV": null, "below_conduction_band_eV": null}, {"charges": "+1/0", "above_valence_band_eV": null, "below_conduction_band_eV": null}, {"charges": "0/-1", "above_valence_band_eV": 2.4, "below_conduction_band_eV": 3.21}], "formation_energy_with_fermi_level_at_valence_band_top_eV": {"+3": -2.39, "+2": -1.17, "+1": null, "0": 2.27, "-1": 4.68}, "formation_energy_with_fermi_level_in_mid_gap_eV": 1.87, "growth_for_these_energies": {"favours_the_defect": "most", "chemical_potentials_from_elements_at_0_K_eV": {"N": -1.03, "O": -4.21}, "in_equilibrium_with": ["the phases into which the crystal would decompose, in its place", "N₂ gas at 1000 K and 1 bar", "solid Sc₂O₃ from the Materials Project", "solid ScN from the Materials Project"]}, "unpaired_electrons": {"+3": 2, "+2": 1, "+1": 0, "0": 1, "-1": 0}, "capture_of_a_carrier": {"charge_before": 0, "captures": "electron", "zero_phonon_line_eV": 3.21, "relaxation_energy_eV": null, "mean_phonon_energy_meV": null, "huang_rhys_factor": null, "classical_barrier_to_nonradiative_capture_eV": null, "emission_peak_if_radiative_eV": null, "emission_width_at_300_K_eV": null}}, "structure": {"cell": {"a": 10.187, "b": 10.213, "c": 10.293}, "sites": [["Y", "8d", 0.25, 0.0322, 0], ["Y", "8e", 0, 0.25, 0.0361], ["Sc", "8b", 0.25, 0.25, 0.25], ["Sc", "8c", 0.4626, 0, 0.25], ["O", "16f", 0.1098, 0.1505, 0.8744], ["O", "16f", 0.1163, 0.1082, 0.1616], ["O", "16f", 0.1577, 0.1224, 0.6182]], "relaxed_in": "r²SCAN", "starting_structure": "an ordered model of a disordered alloy, made by putting other elements into a structure from the Materials Project or the Crystallography Open Database and relaxing it with the learned potential PET-OMat"}, "ground_state": {"method": "r²SCAN", "program": "our DFT code", "energy_above_hull_meV_per_atom": 38, "magnetic_order": "none"}, "notes_on_the_results": {"notes": ["Charges from +3 to −1 were calculated, in a supercell of 80 atoms whose images lie 10.2 Å apart. There, at one mean-value k-point, away from Γ, VASP relaxed 114 defect structures with PBEsol, and then, with r²SCAN, the best at each charge that the defect held. A relaxation stops, often at its first step in the second functional, once it is predicted to gain under 4 meV more in the first or 8 meV in the second, and that gain is counted. One that runs out of steps may have up to 50 meV left. The size correction (after Kumagai and Oba) uses a static permittivity of 14.6 to 17.7 by axis. Each of three sites of O had its own search through the charges. The numbers here are for the site O2, on which the defect costs least in r²SCAN, to within 0.05 eV, at a charge of 0.", "Aligned by the mean electrostatic potential, HSE06's valence-band top lies 0.72 eV below r²SCAN's, and its conduction-band bottom 0.36 eV above r²SCAN's, whose gap is 4.54 eV with the supercell's settings. Unless it is said below, a deep level stays put while those edges move, so its depth changes by that edge's shift.", "The formation energies and levels are from single points in our DFT code with r²SCAN, at the same k-point, on the structures that VASP relaxed: the perfect cell's and the defect's at charges of +3, +2, +1, 0 and −1. The elements' energies are our DFT code's too, as the chemical potentials are. The structures, the spins, the orbitals that decide which states count, the changes in the larger supercell and the relaxation that follows a capture are VASP's. So are r²SCAN's own gap and band edges above, and the energy by which the perfect crystal traps a carrier, which therefore compares only roughly with the energies here. Any other structure's energy is VASP's, plus the two codes' difference at the nearest of those charges.", "With r²SCAN, VASP also relaxed the states that are stable or nearly so in a larger supercell, of 160 atoms whose images lie 14.4 Å apart, and corrected them likewise. That changed their energies by +0.12 eV at +3, +0.01 eV at +2, −0.02 eV at +1, 0.00 eV at 0 and +0.01 eV at −1. The results include those changes, while the structures, the relaxation that follows a capture and any other state's energy are the first cell's. Counting from the valence-band top, the first cell alone gave (+3/+2) at 1.34 eV; (+2/0) at 1.73 eV; (0/−1) at 2.38 eV. Not all of that is settled. A still larger cell might move (+3/+2) by up to as much again, either way.", "At a charge of −1, it has 2 Sc at 2.06 Å and 2 Y at 2.26 Å, where O had 2 Sc at 2.12 to 2.19 Å and 2 Y at 2.28 Å. At a charge of 0, with one unpaired electron and 67% of the atoms' spin on one N, it has 2 Sc at 2.16 to 2.23 Å and 2 Y at 2.37 Å, where O had 2 Sc at 2.12 to 2.19 Å and 2 Y at 2.28 Å. At a charge of +2, with one unpaired electron and 87% of the atoms' spin on one N and one O, it has 1 O at 1.38 Å and 1 Sc at 2.17 Å, where O had 2 Sc at 2.12 to 2.19 Å and 2 Y at 2.28 Å (of which 2 Y are now 2.64 to 2.86 Å away and 1 Sc is now 2.42 Å away), and lies 0.6 Å off the site, and one O atom has moved 0.9 Å towards the defect's site. At a charge of +3, with two unpaired electrons and 87% of the atoms' spin on one N and one O, it has 1 O at 1.28 Å, where O had 2 Sc at 2.12 to 2.19 Å and 2 Y at 2.28 Å (of which 2 Y are now 2.71 to 3.12 Å away and 2 Sc are now 2.32 to 2.60 Å away), and lies 0.8 Å off the site, and one O atom has moved 0.8 Å towards the defect's site.", "These energies put the crystal 38 meV per atom above its competing phases of other formulas, so it is taken as level with them, which narrows the chemical potentials' range or fixes them.", "At a charge of 0 the defect can capture an electron from the conduction-band bottom, which frees 3.21 eV. The energy that the atoms then give to phonons is too sensitive to the small forces that were left on the initial structure, so it isn't given, and nor is what follows from it. Any error in HSE06's gap passes into these energies. The electron is taken from its band's edge, though by this method it first traps itself in this crystal, by 0.47 eV, which would lower the zero-phonon line by as much.", "The levels on the other sites are only for information, and are from r²SCAN's energies in the first supercell, counted from HSE06's valence-band top. On O1 it costs 0.01 eV less in mid-gap, and has (+3/+2) at 0.73 eV; (+2/0) at 1.62 eV; (0/−1) at 2.26 eV. On O3 it costs as much in mid-gap, and has (+3/+2) at 1.21 eV; (+2/0) at 1.74 eV; (0/−1) at 2.04 eV.", "The closed shell at a charge of +1 came out unstable beside a stable open one, from whose structure it wasn't started. So a lower form or spin of it may have been missed, and its energy and levels aren't settled.", "These numbers aren't settled, and are only for information. The charges that came out stable are +3, +2, 0 and −1. With the Fermi level at the valence-band top, the formation energy came out at 0.83 eV at a charge of +1. Counted from the valence-band top, the runs put the level (+2/0) at 1.72 eV.", "N₂ and O₂ are taken as no richer than at 1000 K and 1 bar, and all else is at 0 K. With the Fermi level less than 0.80 eV above the valence-band top, or less than 0.94 eV below the conduction-band bottom, its energy is below zero, so it would form until it had pushed the Fermi level back.", "Its structure at a charge of +1 isn't described here, and may differ by bonds that are broken or made. No charge more positive than +3 was calculated, though it may reach one, so a level may be missing, and the formation energy too high. Each charge's spin was chosen at a k-point that splits degenerate levels, and in PBEsol unless another came close there, so a higher one may be the true one. Only the nearest neighbours are listed, so longer bonds may be left out. An element's sites are numbered in the order in which the structure lists them. HSE06 often makes so wide a gap too narrow, by a few tenths of an eV or, in the widest, by over 2 eV, so levels may lie further from one edge or both than is given, and one just inside the true gap may be missed. The edges' error also passes into the formation energies of charged states, and of those with a shallow or localised carrier.", "The remaining notes are on the crystal's structure and ground state.", "Another structure of this formula, one from the Materials Project in space group Pnma, lies 23 meV per atom below the crystal."]}, "run_times": {"this_property": ["Our DFT code, r²SCAN single point, 7 runs: from 17 s (40 atoms, 3×3×3 k-mesh) to 3.5 min (80 atoms, 1 k-point, spin-polarised, charged cell) on 4 vCPUs, summing to 16 min.", "Our DFT code, HSE06 single point with band energies (40 atoms, 16 k-points, bands at 5 k-points): 5.4 min on 16 vCPUs (Intel Xeon).", "Our DFT code, r²SCAN single point with band energies (40 atoms, 32 k-points, bands at 4 k-points): 28 s on 4 vCPUs (Intel Xeon 6975P-C).", "Our DFT code, r²SCAN DFPT Γ-point phonons, permittivity and Born charges with their ground state (40 atoms, 3×3×3 k-mesh, further k-points of its own for the field's response): 7 s on one H100 GPU.", "pydefect, finite-size charge corrections, 125 runs: 2 to 4 s each on 4 vCPUs (AMD EPYC), summing to 5.3 min.", "Its runs, timed or not, include those on the perfect crystal, and any on an element, but not those behind its hull of competing phases."]}}